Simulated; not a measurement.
{"step": "N2H4* + Cl* → NH2NH* + HCl*", "covered_by": "Cl*, 10 in the cell, or 8.9 a nm²", "face": "Mo(110)", "about": "Part of a network of reactions for the thermal atomic layer deposition of Mo on itself. The slab was cut from the crystal at rev-vdW-DF2's lattice (a = 3.149 Å), and is 6.7 Å thick, with its lowest 50% of atoms held. In rev-vdW-DF2's tests of this slab with Cl, CO and an adatom, a finer k-mesh than the energies' moved an energy of adsorption by up to 0.03 eV (1.5%), a wider cell (where the site was the same) by 0.02 eV (0.8%), and more held layers by 0.02 eV (0.9%), where the percentages are of those energies' mean size. ", "method": "Plane-wave PAW DFT in our DFT code. rev-vdW-DF2 made the structures and vibrations, from starts that learned potentials proposed, and r²SCAN+rVV10, optB88-vdW and RPBE are single points on those structures. optB88-vdW is close kin to rev-vdW-DF2, so their agreement shows little. RPBE has no dispersion, so it binds large fragments too weakly, to the slab and to each other. A star marks what is adsorbed. Energies are electronic, with no zero-point energy unless they say so. PET-MAD ran with D3 dispersion. The slab is Mo64, with its lowest 32 atoms held, in a cell of 1.12 nm² by 25 Å, with a dipole correction. Its k-mesh is 2×2 shifted for structures and 3×3 for energies, which are extrapolated from a Gaussian smearing of 0.2 eV. Each energy had a search for lower electronic states. rev-vdW-DF2's also tested for a magnet, and the other methods have spin only where it found one. In a bond or a structure the slab's atoms are marked (s) and the layer's (l), and z is from the slab's highest atom under the layer alone. Atoms count as bonded within 1.22 times the sum of their covalent radii plus 0.1 Å, and hollows of different stacking aren't told apart. Wavenumbers are with the slab held still, so by the reduced mass the stretch of a bond to one of its atoms is too low, by up to about half where that atom is much the lighter. The layer is held still too, so the stretch of a heavy atom's bond to one of its light atoms can be several times too low. The layer's copies are spectators, and whatever the equation names is added to them. Every structure has that same count, which stay whole on the slab but are arranged anew, and its energy is taken against the layer alone, as its own search arranged it, which needn't be the lowest way. What is added can squeeze the spectators into the rest of a small cell, which can cost more than on a wide face at this coverage. Only a metal atom that is added, bare or in a complex, may bond to spectators, and not if one of its ligands is their like. Any other bond to one counts as another species, and so as another step. Whether such a layer would form, or last at a process's temperature, isn't tested here. Each reactant and product is at its lowest found, in a cell of its own with the whole layer.", "the_layer_alone_in_rev-vdW-DF2": {"copies_by_their_bonds": {"Cl to 3 Mo": 10}}, "search": "The learned potential PET-MAD began 18 scans and 40 guesses with the bonds half made, tried tops in 32 further arrangements of the spectators, and refined the lowest. DFT tried 4 of its lowest paths, and a lower one may exist. Moves between sites, of the spectators too, are taken to be faster than the step.", "known_errors": ["Against 15 barriers of small molecules on Ru, Rh, Ir and NiAl, derived from measurements (three are those of functionals that match molecular beams, one of them RPBE), the mean absolute error was 0.41 eV (46% of the mean size) in rev-vdW-DF2, 0.50 (55%) in r²SCAN+rVV10, 0.35 (39%) in optB88-vdW and 0.16 (18%) in RPBE. On average rev-vdW-DF2 put the 7 from the gas 0.56 eV (77%) too low, the 5 splittings on the surface 0.29 eV (31%) too low and the 3 recombinations 0.28 eV (22%) too high. In rev-vdW-DF2, 29 differences between them of over 0.2 eV (0.87 on average) were 58% off, and 86% had the right sign. So rev-vdW-DF2 missed our pass mark (0.2 eV and 25%, with differences under 50% off and 85% right in sign). RPBE met it. Trends between faces are barely tested. No measured case had a halogen, a precursor or a large ligand, or was on Mo or a silicide.", "That check is of clean faces. Among spectators only two values were checked, water's binding among O on Ru and CO's barrier to burning among O on Rh (with 0.44 of a layer, against the measured 0.5), and the mean absolute error was 0.18 eV (20% of the mean size) in rev-vdW-DF2, 0.33 (37%) in r²SCAN+rVV10, 0.18 (21%) in optB88-vdW and 0.27 (30%) in RPBE. These are too few for a pass.", "A lower arrangement may exist. A fragment that is no step's reactant has seldom had such a start.", "Of 161 random states and tops on covered faces, a search twice as long from another seed found one lower by over 0.1 eV for 29 (18%), by 1.12 eV at most, and only a higher one for 25. It found one for 1 of the 2 that had none.", "In 14 random cases with no spin in the narrower cells, VASP's r²SCAN+rVV10 gave the saddles' heights over their two ends within 0.008 eV of this program's on average (1.0% of their mean size), and 0.04 eV at worst."], "outcome": "The top is a saddle that was converged on DFT's forces, with a negative curvature along its mode. DFT relaxations from its two sides gave the structures before and after it. Those could stop at 0.05 eV/Å, so either may be a shelf and no true minimum.", "top_above_the_reactants_eV": {"covered": {"rev-vdW-DF2": 0.82, "r²SCAN+rVV10": 0.85, "optB88-vdW": 0.81, "RPBE": 0.33, "range": "0.52 eV, 74% of their mean size (0.04 eV without RPBE)"}}, "top_above_the_products_eV": {"covered": {"rev-vdW-DF2": 0.69, "r²SCAN+rVV10": 0.62, "optB88-vdW": 0.7, "RPBE": 0.81, "range": "0.19 eV, 27% of their mean size (0.08 eV without RPBE)"}}, "reaction_energy_eV": {"covered": {"rev-vdW-DF2": 0.13, "r²SCAN+rVV10": 0.23, "optB88-vdW": 0.11, "RPBE": -0.48, "range": "0.71 eV, 299% of their mean size (0.12 eV without RPBE)", "signs": "differ, but only by RPBE's"}, "clean": {"rev-vdW-DF2": 1.23, "r²SCAN+rVV10": 1.34, "optB88-vdW": 1.22, "RPBE": 1.15}}, "rates": {"about": "By transition-state theory, at kT/h over the highest in free energy of the top and the two sides, with no tunnelling, diffusion or count of equivalent paths. Where two fragments meet, a constant is per site, and is to be multiplied by both coverages. The adsorbate's atoms vibrate harmonically on a rigid slab, with imaginary modes and those under 50 cm⁻¹ raised to that, which understates the entropy of what is loosely bound. They leave out the layer's own vibrations and the entropy of its arrangements.", "°C": [200, 300, 400], "forward": {"rev-vdW-DF2_zero_point_change_to_the_top_eV": -0.2, "rev-vdW-DF2_prefactor_over_the_top_at_300_°C_per_s": "8.2e+13", "log10_rate_constant_per_s": {"rev-vdW-DF2": [7.2, 8.5, 9.4], "r²SCAN+rVV10": [6.9, 8.2, 9.1], "optB88-vdW": [7.3, 8.6, 9.4], "RPBE": [12.4, 12.7, 13.0], "range": [5.5, 4.5, 3.9], "range_without_RPBE": [0.4, 0.4, 0.3]}}, "backward": {"rev-vdW-DF2_zero_point_change_to_the_top_eV": -0.04, "rev-vdW-DF2_prefactor_over_the_top_at_300_°C_per_s": "8.7e+11", "log10_rate_constant_per_s": {"rev-vdW-DF2": [5.0, 6.2, 7.1], "r²SCAN+rVV10": [5.7, 6.8, 7.5], "optB88-vdW": [4.9, 6.1, 6.9], "RPBE": [3.7, 5.1, 6.1], "range": [2.0, 1.7, 1.4], "range_without_RPBE": [0.8, 0.7, 0.6]}}}, "in_rev-vdW-DF2": {"apart": {"N2H4*": "N to 1 Mo (×2)", "Cl*": "Cl to 3 Mo", "HCl*": "it lies clear of the slab", "NH2NH*": "N to 2 Mo; N to 1 Mo"}, "along_the_path": {"before": {"eV_against_the_top_on_the_structures_mesh": -0.1, "parting_N4–H6_Å": 1.1, "forming_H6–Cl7_Å": 1.88, "bonded": "N to 1 Mo (×2)"}, "top": {"eV_against_the_top_on_the_structures_mesh": 0.0, "parting_N4–H6_Å": 1.32, "forming_H6–Cl7_Å": 1.53, "bonded": "N to 1 Mo; N to 2 Mo"}, "after": {"eV_against_the_top_on_the_structures_mesh": -0.67, "parting_N4–H6_Å": 3.3, "forming_H6–Cl7_Å": 1.3, "bonded": "N to 1 Mo; N to 2 Mo"}}, "at_the_top": {"bonds_to_the_slab_Å": {"N1–Mo(s)": [2.26], "N4–Mo(s)": [2.26, 2.64]}, "own_bonds_Å": {"N1–H2": 1.03, "N1–H3": 1.04, "N1–N4": 1.46, "N4–H5": 1.03, "N4–H6": 1.32, "H6–Cl7": 1.53}, "bader_charge_e": -0.51, "bader_charges_e": {"N1": -0.74, "H2": 0.39, "H3": 0.4, "N4": -0.79, "H5": 0.39, "H6": 0.4, "Cl7": -0.56}, "work_function_eV": {"the_layer_alone": 4.63, "with_it": 5.3}, "wavenumbers_cm-1": "479i 49 79 121 194 247 332 399 574 593 743 950 1148 1211 1256 1295 1367 1562 3171 3281 3328", "to_the_nearest_spectators_Å": ["H5–Cl(l) 2.32", "H3–Cl(l) 2.49", "N4–Cl(l) 2.84"]}}, "notes": ["HCl* is bound differently on the clean face (Cl to 1 Mo), so the two faces' values are of unlike states.", "The clean face's top is no saddle."], "doubts": ["Some of these results are doubtful; see the notes after them."], "notes_on_the_results": {"doubts": ["In rev-vdW-DF2 4 of 5 starts of HCl* on the clean face didn't stay as they were. The lowest of those became Cl* + H*, 2.54 eV below the given state, which may be short-lived."]}, "run_times": ["a search for a fragment's layers with the learned potential PET-MAD (80 atoms): 1,005 s on 16 vCPUs (AMD EPYC).", "anneals by molecular dynamics, and relaxations with a learned potential, and not DFT (74 atoms): 76 s on one shared H100.", "relaxations with a learned potential, and not DFT (74 atoms): 2 s on one shared H100.", "rev-vdW-DF2 relaxation of a slab in our DFT code, 5 runs (74 atoms): 46 to 83 s each on 16 vCPUs (AMD EPYC).", "rev-vdW-DF2 single point on a slab in our DFT code, with a search for lower electronic states, 4 runs (74 to 81 atoms): 24 to 526 s each on 16 vCPUs (AMD EPYC, Intel Xeon).", "a search for a fragment's poses with the learned potential PET-MAD (70 atoms): 176 s on 16 vCPUs (AMD EPYC).", "a search for a step's saddles with the learned potential PET-MAD, 2 runs (71 to 81 atoms): 1,283 to 1,718 s each on 16 vCPUs (AMD EPYC).", "a search for a fragment's poses among spectators with the learned potential PET-MAD (80 atoms): 340 s on 16 vCPUs (Intel Xeon).", "rev-vdW-DF2 search for a saddle and its ends in our DFT code, with the learned potential PET-MAD choosing the steps (81 atoms): 1,437 s on 16 vCPUs (AMD EPYC).", "r²SCAN+rVV10 single point on a slab in our DFT code, with a search for lower electronic states, 2 runs (74 to 81 atoms): 152 to 481 s each on 16 vCPUs (AMD EPYC, Intel Xeon).", "optB88-vdW single point on a slab in our DFT code, with a search for lower electronic states, 2 runs (74 to 81 atoms): 42 to 155 s each on 16 vCPUs (AMD EPYC, Intel Xeon).", "RPBE single point on a slab in our DFT code, with a search for lower electronic states, 2 runs (74 to 81 atoms): 41 to 47 s each on 16 vCPUs (AMD EPYC).", "rev-vdW-DF2 force constants of an adsorbate by finite differences in our DFT code, 2 runs (81 atoms): 209 to 479 s each on 16 vCPUs (AMD EPYC, Intel Xeon)."]}